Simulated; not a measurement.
{"formula": "CsLuW2O8", "space_group": "P2/c", "property": "Bader charges", "method": {"name": "r²SCAN, with Bader's analysis of the density", "program": "our DFT code", "known_error": "In our tests on over 100 crystals, our DFT code's and VASP's mean charges of an element differed by 0.01 e in the median, and by about 0.3 e at most, in perchlorates, where our DFT code's match a calculation with all the electrons."}, "notes": ["Sites are numbered by element in the order of the structure's list, and are given only where an element's atoms differ by 0.05 e or more.", "A Bader charge is not an oxidation state: in a salt it's usually smaller, and in an alloy it also counts how the atoms share the space.", "Our own script averages the atoms' charges, and gives any maximum of the density on a bond between two like atoms of a non-metal or metalloid to those atoms.", "The values leave out spin–orbit coupling.", "The remaining notes are on the crystal's structure and ground state.", "In a wide-gap oxide of Ti, V, Nb, Ta, Mo or W, the gap in r²SCAN is typically 0 to 15% below the measured edge of absorption, by our tests."], "values": {"mean_charges_e": {"Cs": 0.92, "Lu": 2.28, "W": 3.04, "O": -1.16}, "charges_of_unlike_sites_e": {"O1": -1.0, "O2": -1.12, "O3": -1.23, "O4": -1.29}, "mean_basin_volumes_Å3": {"Cs": 33.9, "Lu": 11.3, "W": 9.5, "O": 14.4}}, "structure": {"cell": {"a": 9.58, "b": 5.103, "c": 7.36, "beta": 95.17}, "sites": [["Cs", "2e", 0, 0.0868, 0.25], ["Lu", "2f", 0.5, 0.0211, 0.25], ["W", "4g", 0.3121, 0.482, 0.4987], ["O", "4g", 0.145, 0.3913, 0.9573], ["O", "4g", 0.2959, 0.183, 0.6224], ["O", "4g", 0.3346, 0.3442, 0.2662], ["O", "4g", 0.4496, 0.2535, 0.9754]], "relaxed_in": "r²SCAN", "starting_structure": "a measured one from the Crystallography Open Database"}, "ground_state": {"method": "r²SCAN", "program": "our DFT code", "energy_above_hull_meV_per_atom": 0, "magnetic_order": "none"}, "run_times": {"this_property": ["Our DFT code, r²SCAN single point with Bader charges (24 atoms, 120 k-points): 19 s on 16 vCPUs (AMD EPYC)."]}}